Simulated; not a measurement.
{"formula": "C17H11ClO2", "space_group": "P2_1", "property": "refractive index and optical absorption", "method": {"name": "r²SCAN+rVV10 by independent particles, moved to HSE06's gap, without excitons, local fields, phonons or spin–orbit coupling", "program": "dft", "known_error": "In our tests on three crystals of molecules or rare-gas atoms the refractive index was 6 to 9% too high, partly because their relaxed cells are denser than the measured ones."}, "notes": ["Local fields, which are strong in a molecule or a molecular ion, would lower the index most along its bonds, and can halve the birefringence, though they hardly changed a carbonate's.", "The onsets rest on HSE06's gap, which is too narrow in such crystals, and leave out excitons, which lower a real edge and so take back much of that error, or reverse it. In our two tests, that gap lay 0.3 and 0.4 eV above the measured edge of absorption.", "Coordinates of k are in the reciprocal axes of the conventional cell.", "The remaining notes are on the crystal's structure and ground state.", "In a crystal of molecules, the gap in r²SCAN+rVV10 was typically 35 to 45% narrower than by G₀W₀ in our tests."], "structure": {"cell": {"a": 8.019, "b": 5.908, "c": 13.503, "beta": 89.76}, "sites": [["C", "2a", 0.027, 0, 0.0864], ["C", "2a", 0.0684, 0.0892, 0.8292], ["C", "2a", 0.0985, 0.6318, 0.1512], ["C", "2a", 0.1073, 0.337, 0.3953], ["C", "2a", 0.1395, 0.4614, 0.8912], ["C", "2a", 0.1464, 0.8364, 0.1086], ["C", "2a", 0.1473, 0.3463, 0.4954], ["C", "2a", 0.153, 0.1515, 0.3363], ["C", "2a", 0.188, 0.2552, 0.8489], ["C", "2a", 0.2349, 0.1637, 0.5321], ["C", "2a", 0.2393, 0.9683, 0.375], ["C", "2a", 0.281, 0.9737, 0.4755], ["C", "2a", 0.3654, 0.2198, 0.8245], ["C", "2a", 0.3685, 0.9331, 0.632], ["C", "2a", 0.367, 0.827, 0.542], ["C", "2a", 0.4277, -0.0182, 0.809], ["C", "2a", 0.4345, 0.8614, 0.725], ["H", "2a", 0.0644, 0.1583, 0.0523], ["H", "2a", 0.0398, 0.477, 0.3626], ["H", "2a", 0.1068, 0.9289, 0.7972], ["H", "2a", 0.112, 0.4882, 0.5417], ["H", "2a", 0.1196, 0.1502, 0.2587], ["H", "2a", 0.192, 0.5056, 0.1685], ["H", "2a", 0.2342, 0.587, 0.9071], ["H", "2a", 0.2771, 0.8686, 0.0937], ["H", "2a", 0.2746, 0.8265, 0.3284], ["H", "2a", 0.4199, 0.663, 0.5265], ["H", "2a", 0.4919, 0.6954, 0.7259], ["O", "2a", 0.289, 0.14, 0.6274], ["O", "2a", 0.4663, 0.3738, 0.8217], ["Cl", "2a", 0.5086, 0.8769, 0.9188]], "relaxed_in": "r²SCAN+rVV10", "starting_structure": "a measured one from the Crystallography Open Database"}, "values": {"refractive_index_at_long_wavelengths": 1.89, "electronic_permittivity": 3.55, "refractive_index_at_589_nm": 1.98, "refractive_index_at_589_nm_by_polarisation": {"at 20° from a": 1.83, "along b": 1.87, "at 20° from c": 2.23}, "birefringence_at_long_wavelengths": 0.285, "birefringence_at_589_nm": 0.398, "abbe_number": 10, "onset_of_direct_absorption_at_1_per_μm_eV": 3.18, "onset_above_band_gap_eV": 0.07, "onset_of_direct_absorption_at_10_per_μm_eV": 3.63, "direct_absorption_at_589_nm_per_μm": 0, "efficiency_of_an_ideal_solar_cell_0.5_μm_thick_by_direct_absorption_percent": 2.5}, "ground_state": {"method": "r²SCAN+rVV10", "program": "dft", "energy_above_hull_meV_per_atom": 255, "magnetic_order": "none"}, "notes_on_the_results": {"notes": ["Every transition is moved up by 0.78 eV, which makes the least direct gap 3.18 eV, as in HSE06. The band gap in HSE06 is 3.11 eV, and without phonons nothing is absorbed between the two.", "The transition across r²SCAN+rVV10's least direct gap, at a point near k = (0.25, 0.4, 0), is weak: its Kane energy 2|p|²/m is 0.04 eV, as a mean over polarisations. That is summed over the 2 transitions within about 0.03 eV of the lowest. The first transition at that point whose mean Kane energy is 1 eV or more lies 0.71 eV higher.", "Some polarisation reaches 1 per μm at 3.18 eV, and at 3.86 eV all of them do, a spread of 0.69 eV. The first polarisation lies at 6° from c and the last at 17° from a, 78° apart. In between, the strongest absorption falls back to 0.17 per μm, at 3.56 eV.", "Up to 10 eV, the mean ε₂, smoothed by 0.1 eV, has peaks of 8.1 at 3.9 eV, 4.1 at 4.7 eV and 3.9 at 6.1 eV.", "Sunlight (AM1.5G) offers 1.3 mA/cm² above the band gap of 3.11 eV, of which a film 500 nm thick on a mirror, with no reflection at its front, absorbs 1.0 by direct transitions. With only the radiative loss of a perfect absorber with that gap, a film's efficiency would be 2.5%.", "The remaining notes are on the crystal's structure and ground state.", "Its volume ends 8% smaller than in the measured structure from which it began. The calculation leaves out thermal and zero-point expansion."]}, "run_times": {"this_property": ["HSE06 single point with band energies (62 atoms, 18 k-points, bands at 8 k-points): 1.9 min on 32 vCPUs (Intel Xeon).", "r²SCAN+rVV10 single point with independent-particle optics (62 atoms, 24 k-points, 12-point k-mesh for the optics, 251 bands, k·p interpolation between the k-points): 27 s on 16 vCPUs (AMD EPYC).", "r²SCAN+rVV10 single point with independent-particle optics (62 atoms, 24 k-points, 1 k-point for the optics, 81 empty bands): 31 s on 16 vCPUs (AMD EPYC).", "Together these used 76 vCPU-minutes."]}}